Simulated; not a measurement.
{"material": "amorphous SiO₂/largely crystalline HfO₂ with an oxide layer of 75% Ce and 25% V", "family": "dipole layers between amorphous silica and largely crystalline hafnia", "design": {"dopant": "V", "codopant": "Ce", "share": 75}, "added_cations_1e14_per_cm2": {"Ce": 5.44, "V": 1.81}, "method": "Learned potentials made this structure. NEP89 quenched the two films, and PET-MAD relaxed them, and then, with every mass set to 25 u, melted the middle of the stack at 5000 K, held it at 3200 K for 4.5 ps, cooled it to 1400 K in 9 ps and then to 100 K, and relaxed it. r²SCAN at 500 eV (PAW, Γ point, dipole correction) then relaxed it for up to 12 steps, towards 0.12 eV/Å. Atoms tagged 0 stayed where the potentials put them, and those tagged 2 moved as one body. The undoped stacks' and crystalline oxides' values were calculated beforehand in the DFT code, with the same PAW files. A threshold shift is the vacuum step of a blank, which is the same stack with a layer of HfO₂, less this stack's.", "check_against_measurements": "This method missed its check: for six elements, differences between mean shifts were 0.32 V off, where 0.25 was allowed and predicting no change gives 0.44. That supports a large change's direction, and not its size. The other quantities are unchecked. No measured shift was compared for Ce. No measured shift was compared for V.", "limits": "There is no silicon channel, gate metal or fixed charge, and the layer was put at the interface by hand. The potentials have no explicit long-range electrostatics. PET-MAD's energies favour large dipoles more than r²SCAN's do, so it probably exaggerates differences between layers. The slab's free faces can set its gap. The melt's height is fixed by an assumed volume for each oxide, which the added thickness mostly repeats.", "note": "This is one small glass. Its step scatters from glass to glass by 0.6 to 1.2 V, depending on the layer, so only the mean of many is a prediction. A state's shares are as the DFT code divides it among the atoms, and another division would give other shares.", "zero_of_the_shifts": "The blank only adds HfO₂ to HfO₂, which should shift nothing, yet its vacuum step lies 0.26 ± 0.05 V from that of the stack with no layer, for an unknown cause. So the zero of these shifts is unsure by about that much, and those from the blank were mostly more negative than the measured ones.", "threshold_shift_of_all_cells_V": {"mean": -0.461, "standard_error": 0.061, "cells": 122, "mean_from_the_stack_with_no_layer": -0.198}, "r2SCAN": {"vacuum_step_hafnia_less_silica_eV": 0.036, "slab_gap_eV": 0.29, "highest_filled_state_shares": {"O": 0.96, "Si": 0.0, "Hf": 0.04, "Ce": 0.0, "V": 0.0}, "lowest_empty_state_shares": {"O": 0.03, "Si": 0.0, "Hf": 0.0, "Ce": 0.97, "V": 0.0}, "threshold_shift_V": -1.529, "largest_force_left_eV_per_angstrom": 0.08, "dopants": {"Ce": {"effective_coordination_number": 5.14, "oxygen_bond_angstrom": 2.243, "share_of_its_oxygens_on_Si": 0.24, "share_of_its_oxygens_on_Hf": 0.6}, "V": {"effective_coordination_number": 3.77, "oxygen_bond_angstrom": 1.725, "share_of_its_oxygens_on_Si": 0.25, "share_of_its_oxygens_on_Hf": 0.5}}, "Si_O_Si_bridges": 44, "oxygens_on_one_Si": 9, "O_O_bonds": 0}, "HSE06_on_that_structure": {"vacuum_step_hafnia_less_silica_eV": 0.083, "slab_gap_eV": 1.596}, "structure_from_the_learned_potentials": {"cell_angstrom": [10.5, 10.5, 30.0], "elements": "O Si Si O O Si Si O O Si O O Si O O O O O Si O O O O O O O O O Si O O Si O O O Si Si O O O Si O O O Si O O Si O O Si Si Si O Si O O O O Si O O Si Si Si O Si Si O O O O Hf Hf O Hf Hf O O O Hf Hf O O O O O O O O O O Hf O O O Hf Hf Hf O O O O O O Hf O Hf O O O O O O O O O Hf Hf Hf O O O Hf O O O Hf O O Hf Hf Hf O O Hf O O Hf O O Hf O Hf O Ce Ce V V O O O O O O O O O Ce Ce O O Ce O O Ce O O O", "tags": "1000101111101001001100001010101011101111000010000101110001101010001001101211121122121222121222211212211122211212112222212111111212112122221111221111111111111111111111111", "positions_angstrom": [[0.682, 8.615, 10.368], [2.773, 7.508, 6.212], [5.548, 6.995, 7.016], [3.584, 1.217, 7.958], [2.5, 1.922, 10.016], [3.217, 6.475, 8.723], [10.408, 4.939, 10.716], [7.389, 5.004, 15.602], [4.086, 10.282, 10.333], [4.628, 9.87, 11.819], [8.238, 2.529, 9.305], [2.497, 7.604, 7.812], [4.532, 3.053, 15.19], [8.548, 8.969, 6.054], [0.393, 4.509, 6.791], [0.599, 6.873, 14.387], [6.854, 7.806, 7.528], [10.115, 5.268, 9.154], [3.839, 1.161, 9.524], [3.052, 8.878, 18.865], [9.142, 8.653, 8.625], [6.147, 5.694, 6.255], [2.276, 0.732, 5.825], [8.913, 0.657, 7.592], [1.305, 4.155, 10.807], [10.33, 0.14, 5.447], [1.002, 0.532, 12.12], [8.212, 4.478, 7.498], [0.029, 9.809, 11.456], [4.796, 1.503, 5.675], [9.172, 4.046, 11.286], [2.027, 4.667, 6.745], [3.022, 6.785, 10.267], [0.447, 8.692, 12.78], [5.197, 1.991, 9.888], [0.05, 9.358, 9.045], [5.346, 3.594, 9.69], [8.878, 9.843, 11.991], [6.274, 10.112, 12.095], [2.457, 6.821, 12.732], [6.69, 4.342, 6.956], [7.545, 0.778, 5.331], [4.416, 7.71, 6.06], [2.776, 3.269, 6.335], [7.642, 0.232, 11.403], [5.593, 3.934, 8.098], [2.401, 5.958, 5.777], [9.656, 5.201, 7.607], [9.346, 6.672, 6.996], [7.809, 1.815, 11.78], [8.824, 0.057, 6.06], [2.642, 3.283, 10.868], [0.843, 7.088, 12.784], [4.568, 8.257, 11.872], [1.202, 10.078, 6.152], [2.55, 5.073, 8.233], [4.798, 6.534, 8.377], [0.03, 6.205, 11.718], [3.917, 4.119, 10.246], [6.364, 1.635, 6.088], [4.725, 5.701, 12.091], [6.475, 1.238, 7.67], [7.981, 3.094, 10.795], [3.366, 1.736, 6.442], [7.773, 1.135, 8.654], [0.888, 9.844, 7.743], [3.735, 6.88, 11.709], [8.456, 7.984, 7.32], [6.737, 3.186, 5.843], [9.202, 2.483, 19.239], [7.39, 0.087, 9.816], [1.851, 8.677, 5.559], [7.807, 3.255, 20.603], [4.473, 2.209, 24.243], [4.565, 0.518, 19.116], [5.689, 5.661, 19.514], [9.564, 0.522, 19.101], [2.722, 1.06, 24.667], [7.663, 6.604, 13.072], [6.969, 3.865, 18.688], [2.72, 10.126, 23.14], [6.225, 10.125, 23.138], [6.199, 9.893, 15.445], [4.472, 3.462, 22.661], [6.005, 6.29, 17.576], [6.225, 8.752, 24.608], [9.723, 8.751, 24.619], [7.983, 8.714, 22.656], [5.86, 2.957, 14.259], [2.72, 6.313, 24.668], [6.568, 1.821, 20.303], [4.473, 0.737, 22.852], [9.72, 4.871, 23.144], [7.972, 5.99, 22.848], [6.223, 1.06, 24.666], [4.585, 7.101, 20.192], [8.083, 8.686, 20.507], [4.472, 7.459, 24.24], [4.411, 9.05, 20.474], [0.964, 8.713, 22.656], [7.975, 3.464, 22.659], [1.898, 2.456, 18.641], [6.307, 9.535, 20.891], [2.732, 0.464, 17.017], [0.971, 0.74, 22.851], [2.719, 4.873, 23.146], [4.471, 5.987, 22.853], [2.439, 4.479, 18.38], [6.404, 4.69, 21.066], [6.224, 3.501, 24.614], [4.291, 4.162, 19.102], [7.974, 0.74, 22.848], [6.981, 1.326, 17.386], [10.092, 7.815, 19.808], [0.971, 3.462, 22.664], [2.718, 8.752, 24.608], [6.222, 6.312, 24.667], [7.974, 2.207, 24.242], [6.222, 4.874, 23.143], [9.512, 5.961, 19.53], [4.473, 8.712, 22.656], [3.287, 2.005, 14.804], [1.032, 5.763, 19.127], [7.886, 10.073, 16.61], [2.156, 4.148, 16.477], [9.36, 10.238, 20.93], [0.78, 2.491, 13.907], [7.974, 7.459, 24.239], [1.517, 0.194, 14.694], [9.718, 3.499, 24.618], [2.55, 0.507, 19.101], [0.502, 8.921, 15.022], [0.969, 7.46, 24.241], [7.6, 6.826, 19.846], [9.719, 6.308, 24.668], [9.722, 10.121, 23.142], [9.722, 1.056, 24.669], [0.97, 5.988, 22.852], [5.548, 2.186, 18.606], [9.515, 0.894, 16.972], [9.083, 9.552, 14.996], [1.361, 7.885, 18.573], [2.722, 3.502, 24.619], [0.971, 2.206, 24.246], [3.816, 0.003, 13.047], [8.35, 3.108, 17.04], [7.106, 8.334, 13.916], [1.88, 1.501, 13.262], [7.47, 6.251, 16.756], [2.886, 2.72, 12.364], [8.816, 5.576, 17.666], [7.785, 7.841, 16.237], [10.174, 0.157, 10.006], [2.84, 10.232, 21.01], [4.164, 4.638, 14.862], [2.811, 6.453, 17.532], [8.171, 9.605, 18.59], [0.772, 10.097, 18.858], [2.811, 6.262, 15.462], [3.88, 10.239, 15.345], [6.598, 3.995, 10.693], [5.533, 7.046, 14.476], [6.124, 5.093, 13.56], [4.784, 2.714, 16.744], [9.432, 4.691, 20.969], [1.253, 2.061, 16.304], [0.538, 8.184, 16.854], [2.747, 8.437, 15.224], [10.152, 3.455, 16.312]]}, "structure_after_r2SCAN": {"cell_angstrom": [10.5, 10.5, 30.0], "elements": "O Si Si O O Si Si O O Si O O Si O O O O O Si O O O O O O O O O Si O O Si O O O Si Si O O O Si O O O Si O O Si O O Si Si Si O Si O O O O Si O O Si Si Si O Si Si O O O O Hf Hf O Hf Hf O O O Hf Hf O O O O O O O O O O Hf O O O Hf Hf Hf O O O O O O Hf O Hf O O O O O O O O O Hf Hf Hf O O O Hf O O O Hf O O Hf Hf Hf O O Hf O O Hf O O Hf O Hf O Ce Ce V V O O O O O O O O O Ce Ce O O Ce O O Ce O O O", "tags": "1000101111101001001100001010101011101111000010000101110001101010001001101211121122121222121222211212211122211212112222212111111212112122221111221111111111111111111111111", "positions_angstrom": [[0.673, 8.659, 10.391], [2.773, 7.508, 6.212], [5.548, 6.995, 7.016], [3.584, 1.217, 7.958], [2.46, 2.043, 9.968], [3.217, 6.475, 8.723], [10.381, 4.978, 10.727], [7.228, 5.037, 15.668], [3.98, 10.364, 10.392], [4.533, 9.936, 11.866], [8.228, 2.53, 9.306], [2.497, 7.604, 7.812], [4.335, 3.151, 15.214], [8.548, 8.969, 6.054], [0.393, 4.509, 6.791], [0.452, 6.941, 14.382], [6.854, 7.806, 7.528], [10.115, 5.268, 9.154], [3.788, 1.224, 9.535], [2.826, 8.965, 18.935], [9.142, 8.653, 8.625], [6.147, 5.694, 6.255], [2.276, 0.732, 5.825], [8.913, 0.657, 7.592], [1.316, 4.272, 10.867], [10.33, 0.14, 5.447], [0.95, 0.585, 12.101], [8.212, 4.478, 7.498], [-0.032, 9.874, 11.442], [4.796, 1.503, 5.675], [9.173, 4.039, 11.279], [2.027, 4.667, 6.745], [3.005, 6.817, 10.26], [0.332, 8.764, 12.79], [5.161, 2.028, 9.898], [0.05, 9.358, 9.045], [5.332, 3.628, 9.693], [8.816, 9.922, 11.981], [6.186, 10.172, 12.099], [2.326, 6.9, 12.727], [6.69, 4.342, 6.956], [7.545, 0.778, 5.331], [4.416, 7.71, 6.06], [2.776, 3.269, 6.335], [7.559, 0.279, 11.405], [5.593, 3.934, 8.098], [2.401, 5.958, 5.777], [9.656, 5.201, 7.607], [9.346, 6.672, 6.996], [7.722, 1.863, 11.777], [8.824, 0.057, 6.06], [2.628, 3.361, 10.883], [0.717, 7.157, 12.78], [4.453, 8.324, 11.919], [1.202, 10.078, 6.152], [2.55, 5.073, 8.233], [4.798, 6.534, 8.377], [-0.087, 6.269, 11.711], [3.922, 4.178, 10.27], [6.364, 1.635, 6.088], [4.603, 5.763, 12.165], [6.475, 1.238, 7.67], [7.956, 3.124, 10.781], [3.366, 1.736, 6.442], [7.773, 1.135, 8.654], [0.888, 9.844, 7.743], [3.632, 6.94, 11.74], [8.456, 7.984, 7.32], [6.737, 3.186, 5.843], [8.991, 2.566, 19.284], [7.35, 0.104, 9.816], [1.851, 8.677, 5.559], [7.581, 3.342, 20.686], [4.206, 2.288, 24.314], [4.334, 0.638, 19.09], [5.507, 5.752, 19.564], [9.351, 0.599, 19.179], [2.454, 1.139, 24.738], [7.551, 6.721, 13.128], [6.776, 3.967, 18.732], [2.452, 10.205, 23.21], [5.958, 10.203, 23.209], [6.041, 9.977, 15.472], [4.205, 3.54, 22.732], [5.84, 6.388, 17.61], [5.957, 8.831, 24.679], [9.456, 8.83, 24.69], [7.716, 8.792, 22.727], [5.653, 3.043, 14.277], [2.453, 6.392, 24.739], [6.374, 1.894, 20.31], [4.205, 0.816, 22.923], [9.453, 4.95, 23.215], [7.705, 6.068, 22.919], [5.956, 1.138, 24.737], [4.356, 7.151, 20.232], [7.823, 8.782, 20.588], [4.205, 7.538, 24.311], [4.162, 9.083, 20.583], [0.697, 8.792, 22.727], [7.708, 3.542, 22.73], [1.672, 2.542, 18.636], [6.044, 9.614, 20.926], [2.488, 0.523, 17.03], [0.704, 0.819, 22.922], [2.452, 4.951, 23.217], [4.204, 6.065, 22.924], [2.226, 4.56, 18.448], [6.149, 4.752, 21.116], [5.957, 3.58, 24.685], [4.09, 4.246, 19.118], [7.707, 0.819, 22.919], [6.781, 1.434, 17.404], [9.868, 7.922, 19.842], [0.704, 3.541, 22.735], [2.451, 8.831, 24.679], [5.955, 6.39, 24.738], [7.707, 2.286, 24.312], [5.955, 4.952, 23.214], [9.293, 6.066, 19.598], [4.206, 8.79, 22.727], [3.096, 2.086, 14.834], [0.808, 5.847, 19.165], [7.72, 10.169, 16.673], [1.942, 4.259, 16.534], [9.112, 10.323, 20.989], [0.659, 2.588, 13.832], [7.707, 7.538, 24.31], [1.356, 0.278, 14.702], [9.451, 3.578, 24.688], [2.349, 0.579, 19.161], [0.346, 9.004, 15.019], [0.702, 7.539, 24.311], [7.378, 6.917, 19.911], [9.452, 6.386, 24.739], [9.455, 10.2, 23.212], [9.455, 1.135, 24.74], [0.703, 6.067, 22.923], [5.334, 2.3, 18.651], [9.323, 0.966, 17.035], [8.932, 9.624, 15.026], [1.122, 7.994, 18.629], [2.455, 3.581, 24.69], [0.704, 2.285, 24.317], [3.752, 0.064, 13.12], [8.162, 3.186, 17.124], [6.99, 8.437, 13.965], [1.781, 1.575, 13.271], [7.295, 6.341, 16.786], [2.851, 2.737, 12.359], [8.618, 5.671, 17.724], [7.647, 7.942, 16.305], [10.141, 0.178, 9.971], [2.606, 10.339, 21.053], [3.963, 4.732, 14.913], [2.629, 6.537, 17.593], [7.947, 9.703, 18.647], [0.556, 10.176, 18.884], [2.573, 6.327, 15.547], [3.729, 10.326, 15.409], [6.596, 4.046, 10.659], [5.454, 7.118, 14.577], [6.001, 5.188, 13.656], [4.571, 2.789, 16.762], [9.179, 4.787, 21.02], [1.076, 2.15, 16.315], [0.409, 8.25, 16.846], [2.616, 8.512, 15.24], [9.94, 3.467, 16.221]]}, "run_times": ["melt and quench of 2 cells with the learned potential PET-MAD, 64 runs (169 atoms): 2,076 to 7,426 s each on 4 vCPUs (AMD EPYC, Intel Xeon).", "r²SCAN relaxation, 126 runs (169 atoms): 527 to 4,284 s each on 16 vCPUs (AMD EPYC, Intel Xeon).", "HSE06 single point, 4 runs (169 atoms): 1,064 to 1,341 s each on 16 vCPUs (AMD EPYC, Intel Xeon).", "r²SCAN relaxation, with no result as it passed its time limit: 21,604 s on 16 vCPUs (Intel Xeon)."]}